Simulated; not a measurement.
{"formula": "Rb10Au4S", "space_group": "R-3m", "property": "orbital make-up of the electronic states", "method": {"name": "r²SCAN, with Löwdin's projections of the states", "program": "our DFT code", "known_error": "In our tests on 61 crystals, our DFT code and VASP agreed within 0.05 eV on a centre and 1 point on a share nine times in ten, but another choice of orbitals often changes a share by 10 to 60% of itself, and typically moves a centre by 0.1 eV, or by 0.3 for an early metal's d and 0.7 for a metal's p."}, "notes": ["Our DFT code projects the states on free atoms' orbitals, made orthogonal by Löwdin's method, and our own script averages over energy, so counts and shares are approximate.", "A shell's centre is the mean energy of the middle 80% of its filled states, over all its element's atoms, and its marks are the means around their 10% and 90% points. Its count includes its share of the bonds, so a formally empty shell has one too.", "Energies are from the Fermi level, and states are counted down to −12 eV, or −17 for Rb 4p and S 3p. A shell may have gaps between its marks, so its centre is a mean and needn't be a level. Weight in a distant band can pull a mark far out, and the centre too.", "Densities of states are of both spins, and are converged to about 5%, except beside narrow peaks and in dips. Those at the Fermi level are averaged over about 0.1 eV, so beside a steep edge they take in its tail.", "The empty d shell of Rb isn't projected on, though those of Ca, Sr and Ba are. So the other atoms' figures take in part of that weight, and can read up to about a fifth higher than they would beside one of those three.", "These states are calculated without spin–orbit coupling, which would split Au 5d and Rb 4p.", "The remaining notes are on the crystal's structure and ground state.", "r²SCAN can give a metal moments that are too large, or that the real one lacks, and can choose the wrong order."], "caution": "Some of these results are doubtful; see the notes after them.", "structure": {"cell": {"a": 5.73, "c": 72.398}, "sites": [["Rb", "6c", 0, 0, 0.0459], ["Rb", "6c", 0, 0, 0.1501], ["Rb", "6c", 0, 0, 0.251], ["Rb", "6c", 0, 0, 0.3467], ["Rb", "6c", 0, 0, 0.4486], ["Au", "6c", 0, 0, 0.2008], ["Au", "6c", 0, 0, 0.3963], ["S", "3a", 0, 0, 0]], "relaxed_in": "r²SCAN", "starting_structure": "a calculated one from the Alexandria database"}, "values": {"filled_shells": {"Rb 4p": {"electrons_per_atom": 6.0, "centre_eV": -13.26, "lower_mark_eV": -13.5, "upper_mark_eV": -13.1}, "Au 5d": {"electrons_per_atom": 9.9, "centre_eV": -4.18, "lower_mark_eV": -4.3, "upper_mark_eV": -4.1}, "S 3p": {"electrons_per_atom": 5.4, "centre_eV": -2.66, "lower_mark_eV": -2.9, "upper_mark_eV": -2.5}}, "states_at_the_fermi_level_per_eV_per_atom": 0.59, "mean_states_per_eV_per_atom_in_ranges_from_the_fermi_level": {"−1.5 to 0 eV": 0.18, "−0.3 to 0 eV": 0.41, "0 to 0.3 eV": 0.75, "0 to 1.5 eV": 0.64}, "shares_at_the_fermi_level_percent": {"S 3p": 1, "the rest": 99}, "states_at_the_fermi_level_per_eV_per_atom_of_its_element": {"Au 5d": 0.006, "S 3p": 0.1}}, "ground_state": {"method": "r²SCAN", "program": "our DFT code", "energy_above_hull_meV_per_atom": 47, "magnetic_order": "ferromagnetic", "kind_of_order_is_decided_in_this_method": false}, "notes_on_the_results": {"notes": ["Within 1.5 eV of the Fermi level the density of states, per eV and atom and averaged over about 0.1 eV, is highest (1.23) at the upper end of that range. Unaveraged, it is under 0.002, as in a gap or a very light band, from about −2.48 to −0.83 eV.", "The rest of the states lies in shells that aren't named, such as most elements' outer s, or in no orbital, as between the atoms. At the Fermi level it is so large that the named shells are a poor description. Most metals' empty p shells aren't projected on, so their neighbours' counts and shares take in part of that weight.", "The remaining notes are on the crystal's structure and ground state.", "The magnetic order is undecided, since the lowest states are too close to rank with confidence."]}, "run_times": {"this_property": ["Our DFT code, r²SCAN single point with density of states, 2 runs (15 atoms, 13×13×13 k-mesh for the density of states, spin-polarised): 2.5 min (7×7×7 k-mesh) and 5.2 min (11×11×11 k-mesh) on 16 vCPUs (AMD EPYC)."]}}